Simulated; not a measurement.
{"series": "A molecule breaks one of a surface atom's bonds (the etchant: HF; the surface: β-Si₃N₄(0001) with 6.0 NH₂ and 6.0 NH per nm²; the site: 1; the bond: to *NH (a back bond); the atom's end groups: Br; the atom's bonds to the solid: 3)", "what_changes": "the proton's relay", "about": "These values are gathered from the members' own records, and the series may have further members that aren't given here. A pair of members is compared in the methods that have both. The methods disagree on it if two put it in opposite orders, each by more than any stated margin, and it's otherwise too close to tell if one is within that margin. Signs are counted likewise. A percentage is null where the mean size is within the margin. Agreement between methods doesn't show that they're right.", "quantities": [{"quantity": "the adsorption energy, in eV", "methods_and_checks": ["Plane-wave PAW DFT on slabs in VASP 6.6.1, with no zero-point terms. A learned potential proposed the structures, r²SCAN+rVV10 converged them, and any other method is a single point on those. Where 17 saddles from the same search were set against experiments, mostly for small molecules on silicon and metals, r²SCAN+rVV10's energy from the gas was off by 0.38 eV on average (70% of their mean size), and too low in 16. Against seven measured activation energies of eliminations from silanes, halodisilanes and germanes in the gas, r²SCAN+rVV10 with zero-point terms was off by 0.18 eV on average (8%), and missed our mark on the changes between like reactions (0.28 eV off, or about 100% of their mean size). On those molecules ωB97M-V (7%) and CCSD(T) (5%) met our marks. The highest step of one atom's removal didn't predict the measured activation energies of eight whole etches of Si and SiO₂, and missed our mark. Three of those, all by halogens or their atoms, had a stage for which no path to a stable product was found, and the other five were off by 0.8 eV on average (about 80%). These checks, and any counts of repeated searches, are from calculations in our DFT code, another code. The quickest 26 of 28 steps that were searched afresh in both codes had the same sort of outcome, though in one a search found only a part of the path. Their r²SCAN+rVV10 barriers and other energies differed by a mean 0.018 eV (under 2%), and by at most 0.05 eV but for two reaction energies (0.13 and 0.28 eV), whose searches probably found different products. The other 2 weren't compared. RPBE has no dispersion term, so can put a state that dispersion binds, as it does a large adsorbed molecule, far too high. The methods' agreement is therefore also counted without it. A value “on a cluster” is a hybrid's on the slab, corrected to the named method on a cluster that is cut from it, and so isn't independent of that hybrid's."], "members": [{"member": "H₂O", "note": "Its own record lists a doubt. The bond may stay as a dative one, so this is an addition across it. In its adsorbed complex a proton is shared or has passed to a base.", "r²SCAN+rVV10": -1.48, "CCSD(T) on a cluster": -1.17, "HSE06-D3(BJ)": -1.34, "rev-vdW-DF2": -1.41, "RPBE": -0.75, "ωB97M-V on a cluster": -1.25}, {"member": "none", "note": "Its own record lists a doubt. The bond may stay as a dative one, so this is an addition across it.", "r²SCAN+rVV10": -0.82, "CCSD(T) on a cluster": -0.75, "HSE06-D3(BJ)": -0.76, "rev-vdW-DF2": -0.77, "RPBE": -0.47, "ωB97M-V on a cluster": -0.77}], "agreement": {"margin": 0.03, "all methods but CCSD(T) on a cluster and RPBE and ωB97M-V on a cluster": {"on_each_member's_sign": {"agree": 2, "disagree": 0}, "on_each_pair's_order": {"agree": 1, "disagree": 0}}, "all methods": {"on_each_member's_sign": {"agree": 2, "disagree": 0}, "on_each_pair's_order": {"agree": 1, "disagree": 0}}, "HSE06-D3(BJ) against r²SCAN+rVV10": {"on_each_member's_sign": {"agree": 2, "disagree": 0}, "on_each_pair's_order": {"agree": 1, "disagree": 0}, "mean_difference": 0.1, "mean_absolute_difference_as_percent_of_the_mean_size": 8.7, "mean_absolute_difference_in_changes_between_members_as_percent_of_their_mean_size": 12.1}, "rev-vdW-DF2 against r²SCAN+rVV10": {"on_each_member's_sign": {"agree": 2, "disagree": 0}, "on_each_pair's_order": {"agree": 1, "disagree": 0}, "mean_difference": 0.06, "mean_absolute_difference_as_percent_of_the_mean_size": 5.2, "mean_absolute_difference_in_changes_between_members_as_percent_of_their_mean_size": 3.0}, "CCSD(T) on a cluster against r²SCAN+rVV10": {"on_each_member's_sign": {"agree": 2, "disagree": 0}, "on_each_pair's_order": {"agree": 1, "disagree": 0}, "mean_difference": 0.19, "mean_absolute_difference_as_percent_of_the_mean_size": 16.5, "mean_absolute_difference_in_changes_between_members_as_percent_of_their_mean_size": 36.4}, "RPBE against r²SCAN+rVV10": {"on_each_member's_sign": {"agree": 2, "disagree": 0}, "on_each_pair's_order": {"agree": 1, "disagree": 0}, "mean_difference": 0.54, "mean_absolute_difference_as_percent_of_the_mean_size": 47.0, "mean_absolute_difference_in_changes_between_members_as_percent_of_their_mean_size": 57.6}, "ωB97M-V on a cluster against r²SCAN+rVV10": {"on_each_member's_sign": {"agree": 2, "disagree": 0}, "on_each_pair's_order": {"agree": 1, "disagree": 0}, "mean_difference": 0.14, "mean_absolute_difference_as_percent_of_the_mean_size": 12.2, "mean_absolute_difference_in_changes_between_members_as_percent_of_their_mean_size": 27.3}}}]}